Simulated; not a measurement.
{"formula": "HI3O8", "space_group": "P2_1/c", "property": "orbital make-up of the electronic states", "method": {"name": "r²SCAN+rVV10, with Löwdin's projections of the states", "program": "our DFT code", "known_error": "In our tests on 61 crystals, our DFT code and VASP agreed within 0.05 eV on a centre and 1 point on a share nine times in ten, but another choice of orbitals often changes a share by 10 to 60% of itself, and typically moves a centre by 0.1 eV, or by 0.3 for an early metal's d and 0.7 for a metal's p."}, "notes": ["Our DFT code projects the states on free atoms' orbitals, made orthogonal by Löwdin's method, and our own script averages over energy, so counts and shares are approximate.", "A shell's centre is the mean energy of the middle 80% of its filled states, over all its element's atoms, and its marks are the means around their 10% and 90% points. Its count includes its share of the bonds, so a formally empty shell has one too.", "What a shell has below the lowest energy that is counted, as in the 2s bands of N, O and F, is left out, so its count can be short.", "Energies are from the valence-band top, and states are counted down to −12 eV. A shell may have gaps between its marks, so its centre is a mean and needn't be a level. Weight in a distant band can pull a mark far out, and the centre too.", "The shares of the highest filled and the lowest empty state are means over any states that are degenerate with them. Those within 0.3 eV can differ, since a flatter band nearby can outweigh that state.", "The rest of the states lies in shells that aren't named, such as most elements' outer s, or in no orbital, as between the atoms.", "These states are calculated without spin–orbit coupling, which would split I 5p.", "The remaining notes are on the crystal's structure and ground state.", "The gap in r²SCAN+rVV10 is typically 20 to 30% too narrow, by our tests."], "structure": {"cell": {"a": 7.508, "b": 7.574, "c": 13.482, "beta": 123.33}, "sites": [["H", "4e", 0.2206, 0.0474, 0.1331], ["I", "4e", 0.1446, 0.7223, 0.9064], ["I", "4e", 0.2378, 0.2302, 0.8983], ["I", "4e", 0.4389, 0.0519, 0.6902], ["O", "4e", 0.0402, 0.5689, 0.4139], ["O", "4e", 0.0567, 0.7465, 0.7394], ["O", "4e", 0.166, 0.1742, 0.4949], ["O", "4e", 0.2488, 0.1155, 0.7267], ["O", "4e", 0.3078, 0.0592, 0.365], ["O", "4e", 0.3202, 0.6591, 0.1231], ["O", "4e", 0.3724, 0.0476, 0.1564], ["O", "4e", 0.4031, 0.6968, 0.4458]], "relaxed_in": "r²SCAN+rVV10", "starting_structure": "a measured one from the Crystallography Open Database"}, "values": {"filled_shells": {"H 1s": {"electrons_per_atom": 0.3, "centre_eV": -6.63, "lower_mark_eV": -9.3, "upper_mark_eV": -3.6}, "I 5p": {"electrons_per_atom": 2.2, "centre_eV": -5.27, "lower_mark_eV": -7.7, "upper_mark_eV": -2.1}, "O 2p": {"electrons_per_atom": 4.9, "centre_eV": -2.47, "lower_mark_eV": -6.1, "upper_mark_eV": -0.6}}, "shares_within_0.3_eV_of_the_valence_band_top_percent": {"O 2p": 83, "I 5p": 6, "the rest": 10}, "shares_within_0.3_eV_of_the_conduction_band_bottom_percent": {"I 5p": 58, "O 2p": 26, "the rest": 16}, "shares_of_the_highest_filled_state_percent": {"O 2p": 82, "I 5p": 7, "the rest": 11}, "shares_of_the_lowest_empty_state_percent": {"I 5p": 59, "O 2p": 25, "the rest": 16}}, "ground_state": {"method": "r²SCAN+rVV10", "program": "our DFT code", "energy_above_hull_meV_per_atom": 0, "magnetic_order": "none"}, "run_times": {"this_property": ["Our DFT code, r²SCAN+rVV10 single point with density of states (48 atoms, 48 k-points, 320-point k-mesh for the density of states): 2.9 min on 16 vCPUs (AMD EPYC)."]}}